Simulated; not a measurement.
{"formula": "BaY2Zn6", "space_group": "P6/mmm", "property": "orbital make-up of the electronic states", "method": {"name": "r²SCAN, with Löwdin's projections of the states", "program": "our DFT code", "known_error": "In our tests on 61 crystals, our DFT code and VASP agreed within 0.05 eV on a centre and 1 point on a share nine times in ten, but another choice of orbitals often changes a share by 10 to 60% of itself, and typically moves a centre by 0.1 eV, or by 0.3 for an early metal's d and 0.7 for a metal's p."}, "notes": ["Our DFT code projects the states on free atoms' orbitals, made orthogonal by Löwdin's method, and our own script averages over energy, so counts and shares are approximate.", "A shell's centre is the mean energy of the middle 80% of its filled states, over all its element's atoms, and its marks are the means around their 10% and 90% points. Its count includes its share of the bonds, so a formally empty shell has one too.", "In our tests against measurement (in arXiv:1505.05245 and arXiv:2007.11150), r²SCAN put the d states of Zn and Cd 1.6 to 3.2 eV too high.", "Energies are from the Fermi level, and states are counted down to −17 eV. A shell may have gaps between its marks, so its centre is a mean and needn't be a level. Weight in a distant band can pull a mark far out, and the centre too.", "Densities of states are of both spins, and are converged to about 5%, except beside narrow peaks and in dips. Those at the Fermi level are averaged over about 0.1 eV, so beside a steep edge they take in its tail.", "The empty d shell of Ba is projected on for the shares, and not for the counts.", "The d shells of Ba and Y are wide enough to take in part of the neighbours' states, so their weight in the filled states and at the Fermi level can be too high.", "These states are calculated without spin–orbit coupling, which would split Ba 5p."], "caution": "Some of these results are doubtful; see the notes after them.", "values": {"filled_shells": {"Ba 5p": {"electrons_per_atom": 6.0, "centre_eV": -13.45, "lower_mark_eV": -14.0, "upper_mark_eV": -12.6}, "Y 4d": {"electrons_per_atom": 2.6, "centre_eV": -1.81, "lower_mark_eV": -5.4, "upper_mark_eV": -0.2}, "Zn 3d": {"electrons_per_atom": 10.0, "centre_eV": -7.29, "lower_mark_eV": -7.7, "upper_mark_eV": -6.9}}, "states_at_the_fermi_level_per_eV_per_atom": 0.57, "mean_states_per_eV_per_atom_in_ranges_from_the_fermi_level": {"−1.5 to 0 eV": 0.57, "−0.3 to 0 eV": 0.68, "0 to 0.3 eV": 0.56, "0 to 1.5 eV": 0.54}, "shares_at_the_fermi_level_percent": {"Y 4d": 44, "Ba 5d": 14, "Zn 3d": 1, "the rest": 41}, "states_at_the_fermi_level_per_eV_per_atom_of_its_element": {"Ba 5d": 0.74, "Y 4d": 1.12, "Zn 3d": 0.009}}, "structure": {"cell": {"a": 7.895, "c": 3.651}, "sites": [["Ba", "1a", 0, 0, 0], ["Y", "2c", "1/3", "2/3", 0], ["Zn", "6k", 0.3443, 0, 0.5]], "relaxed_in": "r²SCAN", "starting_structure": "a guess, made by putting other elements into a known structure and scaling its cell"}, "ground_state": {"method": "r²SCAN", "program": "our DFT code", "energy_above_hull_meV_per_atom": 104, "magnetic_order": "none"}, "notes_on_the_results": {"notes": ["Within 1.5 eV of the Fermi level the density of states, per eV and atom and averaged over about 0.1 eV, is highest (0.80) at −0.30 eV. It stays above half of that from −1.33 to +1.28 eV. Within 1.5 eV of the Fermi level it is lowest (0.30) at the lower end of that range.", "The rest of the states lies in shells that aren't named, such as most elements' outer s, or in no orbital, as between the atoms. At the Fermi level it is so large that the named shells are a poor description. Most metals' empty p shells aren't projected on, so their neighbours' counts and shares take in part of that weight."]}, "run_times": {"this_property": ["Our DFT code, r²SCAN single point with density of states, 2 runs (9 atoms, 250 k-points, 1,800-point k-mesh for the density of states): 10 to 11 s each on 16 vCPUs (AMD EPYC).", "Of these, the runs added for the analysis of the shells (methods run: r²SCAN) used 2.7 vCPU-minutes.", "Of these, the runs added for the analysis of the Fermi level (methods run: r²SCAN) used 2.9 vCPU-minutes.", "A calculation may also rest on runs that weren't added for it."]}}